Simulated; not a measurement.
{"formula": "SrAu4Ga", "space_group": "Cmcm", "property": "electric field gradients and quadrupole couplings", "method": {"name": "r²SCAN", "program": "dft", "known_error": "These runs use's own PAW data, which differ from the ground state's."}, "notes": ["The gradients are for atoms at rest. Vzz is the tensor's principal value of largest size. A coupling is the size of eQVzz/h, for the isotope's tabulated quadrupole moment Q (Stone, IAEA, INDC(NDS)-0833, 2021). A site's number counts its element's sites in the structure's order.", "Spin–orbit coupling is left out, which can move the gradients at and beside Au. In our tests it moved some heavy elements' by next to nothing, and Bi's in Bi₂Se₃ by over half."], "caution": "Some of these results are doubtful; see the notes after them.", "structure": {"cell": {"a": 4.356, "b": 16.563, "c": 6.873}, "sites": [["Sr", "4c", 0, 0.3892, 0.25], ["Au", "4a", 0, 0, 0], ["Au", "4c", 0, 0.5765, 0.25], ["Au", "8f", 0, 0.1728, 0.0493], ["Ga", "4c", 0, 0.7361, 0.25]], "relaxed_in": "r²SCAN", "starting_structure": "a calculated one from the Alexandria database"}, "values": {"sites": {"Sr": {"Vzz_1e21_V_per_m2": -2.72, "asymmetry": 0.67, "isotope": "87Sr", "quadrupole_coupling_size_MHz": 20.0, "highest_NQR_line_MHz": 3.21}, "Au1": {"Vzz_1e21_V_per_m2": -15.6, "asymmetry": 0.91, "Vzz_axis": "at 22° to its shortest bond (to Au)", "isotope": "197Au", "quadrupole_coupling_size_MHz": 206, "highest_NQR_line_MHz": 116}, "Au2": {"Vzz_1e21_V_per_m2": -6.5, "asymmetry": 0.42, "Vzz_axis": "along a", "isotope": "197Au", "quadrupole_coupling_size_MHz": 86.0, "highest_NQR_line_MHz": 44.3}, "Au3": {"Vzz_1e21_V_per_m2": -11.7, "asymmetry": 0.8, "Vzz_axis": "at 19° to its shortest bond (to Ga)", "isotope": "197Au", "quadrupole_coupling_size_MHz": 154, "highest_NQR_line_MHz": 85.0}, "Ga": {"Vzz_1e21_V_per_m2": 5.87, "asymmetry": 0.61, "isotope": "69Ga", "quadrupole_coupling_size_MHz": 24.3, "highest_NQR_line_MHz": 12.9}}}, "ground_state": {"method": "r²SCAN", "program": "dft", "energy_above_hull_meV_per_atom": 93, "magnetic_order": "none"}, "notes_on_the_results": {"notes": ["By Löwdin's projections in the DFT code, Au1's d orbitals hold 9.74 electrons, and dxy + dx²−y² − (dxz + dyz)/2 − dz² is +0.01, with z along the axis of Vzz; Au2's d orbitals hold 9.73 electrons, and dxy + dx²−y² − (dxz + dyz)/2 − dz² is −0.02, with z along the axis of Vzz; Au3's d orbitals hold 9.66 electrons, and dxy + dx²−y² − (dxz + dyz)/2 − dz² is +0.04, with z along the axis of Vzz. These counts move charge from anions to cations, so they compare only between sites with like neighbours, and to about 0.03 electron. A positive imbalance makes Vzz more positive, but uneven p orbitals, which aren't counted, often outweigh it.", "The gradient at Au1, Au2 and Au3 is less sure than the known error says. Those of linear gold(I) were 11 to 38% too small, and those of square-planar gold(III) up to 1.9 mm/s off, most of all where the measured one is near zero.", "At Sr and Ga, a coarser mesh of k-points may change the gradient by up to a quarter, or by 0.04 × 10²¹ V/m² where it is small.", "Where the asymmetry is near 1, Vzz's sign and axis say little."]}, "run_times": {"this_property": ["r²SCAN single point with electric field gradients (12 atoms, 756 k-points): 2.6 min on 4 vCPUs (Intel Xeon).", "r²SCAN single point with electric field gradients on a coarser k-mesh as a check (12 atoms, 360 k-points): 54 s on 4 vCPUs (Intel Xeon).", "r²SCAN single point (12 atoms, 360 k-points): 24 s on 16 vCPUs (Intel Xeon).", "Together these used 20 vCPU-minutes."]}}